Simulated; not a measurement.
{"property": "adsorption energy", "adsorbate": "C2H4", "adsorbate_name": "ethylene", "adsorbate_formula": "C2H4", "surface": "bare β-Ga₂O₃(010)", "series": ["Adsorption of C2H4 on bare oxides, changing the oxide", "Adsorption of C2H4 on β-Ga₂O₃(010), changing how the surface is ended"], "definition": "The energy of the slab with one adsorbate, less those of the relaxed clean slab and the free adsorbate, so that a negative one means binding. It has no zero-point, thermal or spin–orbit term.", "method": "Plane-wave PAW DFT, with a dipole correction and Gaussian smearing of 0.01 eV, extrapolated to none. r²SCAN+rVV10 relaxed the slabs at a cutoff of 570 eV with the Γ point. rev-vdW-DF2, RPBE-D3, HSE06-D3 and ωB97M-V are self-consistent single points on those structures, at 510 eV (570 for ωB97M-V). D3 is the dftd3 library's, with zero damping for RPBE and Becke–Johnson damping for HSE06. The free adsorbate is in a box, at Γ. The DFT code's cutoffs are the middle of a smooth edge, and its single points have its search for lower electronic states. The slab's runs have no spin, and that with the adsorbate was tested for a magnetic state.", "slab": "The slab was cut from the bulk crystal, with 6 planes, of which the lowest 2 are held. Its back is bare and relaxed. Its cell has 48 Ga and 72 O, and one adsorbate on one side, which is 0.73 per nm².", "search": "The learned potential PET-MAD with D3 proposed poses from 80 starts and 48 further moves. DFT took a few steps in 7 trials, and went on to relax 1. The search was for the whole molecule, and didn't look for its reactions, whose products may lie much lower. Starts were put in contact, so a barrier may lie between the gas and a structure here.", "known_errors": "Against 25 measured energies of small molecules on bare MgO, TiO₂ and ZnO, r²SCAN+rVV10 passed our check. It missed them by 0.12 eV on average (20% of their mean), always binding too strongly, and changes between like cases by 0.08 eV (23%). The other methods' errors in the energies were 9% in rev-vdW-DF2, 17% in RPBE-D3, 24% in HSE06-D3 and 19% in ωB97M-V. In 76 adsorptions of molecules on silicon and, less often, its oxide and nitride, mostly weak ones, the mean differences from our values corrected to CCSD(T) were 8% (0.05 eV) for r²SCAN+rVV10, 10% for rev-vdW-DF2, 12% for ωB97M-V, 15% for RPBE-D3 and 17% for HSE06-D3. In 70 random cases, two searches that were at least as thorough as this one differed by over 0.05 eV in five (by up to 1.2 eV, or about 50%), and in a sixth only one of them found a minimum with the molecule whole. So a lower structure is missed in a few per cent or more. In 25 cases, 1.3 to 2 times the area moved the energy by 0.02 eV on average (1%), and 0.19 at most. In 27 cases on nine crystalline faces, a slab half as thick again moved it by 0.01 eV on average (1%) and 0.08 at most, but on rutile TiO₂(110) the thickness moved it by up to 0.3 eV (12%).", "notes": ["The energies here count from a higher, metastable form."], "adsorption_energy_eV": {"r²SCAN+rVV10": -1.93, "rev-vdW-DF2": -1.87, "RPBE-D3": -1.84, "HSE06-D3": -2.09, "ωB97M-V": -1.97}, "agreement": "The 5 functionals agree on the sign. They span 0.25 eV, or 13% of r²SCAN+rVV10's value.", "in_r²SCAN+rVV10": {"geometry": {"about": "A bond here is a distance within 0.4 Å of the sum of two covalent radii, or 0.3 Å with H.", "binding": "1 of its C is bonded to 1 Ga of the surface; 1 of its C is bonded to 1 O of the surface. Within the slab 2 Ga–O bonds opened and 2 Ga–O bonds formed.", "bonds_to_the_surface": {"adsorbate C (which had bonds to 1 C and 2 H) to surface Ga (which had bonds to 4 O)": {"ang": [1.98], "bond_index_ICOBI": [0.84]}, "adsorbate C (which had bonds to 1 C and 2 H) to surface O (which had bonds to 3 Ga)": {"ang": [1.47], "bond_index_ICOBI": [0.89]}}, "height_of_its_lowest_C_over_the_outermost_O_ang": 1.29, "its_most_changed_bonds_free_and_adsorbed_ang": {"C–C": [[1.325, 1.525]], "C–H": [[1.083, 1.098], [1.083, 1.094], [1.084, 1.095], [1.084, 1.087]]}, "largest_move_in_the_slab_but_for_H_ang": {"O": 1.98}, "shortest_distance_to_its_periodic_images_ang": 8.9}, "parts_of_the_energy_eV": {"straining_the_slab": 2.06, "straining_the_adsorbate": 3.97, "joining_the_two_in_those_shapes": -7.96}, "rVV10's_term_within_the_whole_eV": -0.15, "bader_charges_e": {"net_on_the_adsorbate's_atoms": 0.23, "at_its_closest_bonds_before_and_after": {"surface Ga (which had bonds to 4 O)": [1.92, 1.7], "adsorbate C (which had bonds to 1 C and 2 H)": [-0.03, -0.38], "surface O (which had bonds to 3 Ga)": [-1.25, -1.21]}}, "dipole_of_the_free_adsorbate_debye": 0.0, "shift_of_the_vacuum_level_on_adsorption_eV": -0.35, "vibrations": {"about": "Harmonic and unscaled. The slab is fixed but for atoms bonded to the adsorbate (unless 6.5 or more times as heavy as their partner), so some modes are partly the slab's. The zero-point change is with all of it fixed. The adsorbed list has only modes with over 12% of their kinetic energy on the adsorbate. Modes against the surface are rough, and those under 100 cm⁻¹ aren't listed.", "free_per_cm": [3224, 3194, 3133, 3119, 1683, 1470, 1380, 1245, 1078, 973, 967, 831], "adsorbed_per_cm": [3123, 3051, 3013, 2998, 1485, 1429, 1411, 1328, 1230, 1186, 1032, 962, 900, 704, 534, 498, 402, 311, 280, 236, 218, 197, 184, 161], "change_of_zero_point_energy_on_adsorption_eV": 0.15}, "structure": {"about": "In Å, from the slab's nearest atom, with z along the outward normal.", "cell_ang": [[11.595, 0.0, 0.0], [-2.913, 11.854, 0.0], [0.0, 0.0, 29.0]], "adsorbate": ["C -0.36 1.08 0.94", "C 0.26 2.44 0.64", "H -1.44 1.13 0.93", "H -0.01 0.74 1.92", "H -0.06 3.08 1.48", "H 1.35 2.39 0.70"], "nearest_atoms_of_the_slab": ["O 0.00 0.00 0.00", "Ga -0.04 3.65 -0.90", "O -2.73 1.43 -0.80", "O 2.90 1.21 -0.71", "Ga 1.76 -0.13 -0.74", "Ga -1.25 -1.31 -0.82", "O -0.13 5.44 -0.73", "O 1.20 3.48 -2.37", "Ga -1.83 1.44 -2.43", "O -1.46 3.35 -2.28", "Ga -4.39 0.94 -1.07", "O -1.45 -0.42 -2.44", "O -2.88 -2.00 -0.56", "O 2.82 5.58 -0.75", "Ga 2.74 4.48 -2.17"]}}, "orbital_levels_from_the_vacuum_eV": {"about": "A thin slab's edges differ from a thick crystal's, and may be those of either face. An empty level within 1.2 eV of the vacuum is left out.", "r²SCAN+rVV10": {"clean_slab_over_the_whole_zone": {"highest_filled": -6.41, "lowest_empty": -4.49}, "free_adsorbate": {"highest_filled": -6.95}, "with_the_adsorbate_on_the_mesh": {"highest_filled": -5.93, "lowest_empty": -4.12, "shares_of_those_on_the_adsorbate": [0.0, 0.01]}}, "HSE06": {"clean_slab_over_the_whole_zone": {"highest_filled": -7.19, "lowest_empty": -4.08}, "free_adsorbate": {"highest_filled": -7.51}, "with_the_adsorbate_on_the_mesh": {"highest_filled": -6.72, "lowest_empty": -3.74, "shares_of_those_on_the_adsorbate": [0.0, 0.01]}}}, "runs_below": "They are those on the slab with its adsorbate, and any that ran out of memory. The references' had like inputs, and are left out with their warnings. The first steps were stopped after six on purpose, which the DFT code can call a failure.", "run_times": ["search for poses with the learned potential PET-MAD-S 1.6.0 and D3 (126 atoms): 896 s on 16 vCPUs (Intel Xeon).", "r²SCAN+rVV10 first steps from several poses in the DFT code, 2 runs (126 atoms): 719 to 775 s each on 8 vCPUs (Intel Xeon).", "r²SCAN+rVV10 relaxation (126 atoms): 81 s on 8 vCPUs (AMD EPYC).", "r²SCAN+rVV10 forces at displaced structures, for vibrations, in the DFT code (126 atoms): 6,318 s on 8 vCPUs (Intel Xeon).", "r²SCAN+rVV10 single point (126 atoms): 748 s on 8 vCPUs (Intel Xeon).", "rev-vdW-DF2 and RPBE single points (126 atoms): 61 s on 8 vCPUs (AMD EPYC).", "HSE06 single point (126 atoms): 417 s on 8 vCPUs (AMD EPYC).", "run in the DFT code that needed more memory: 875 s on 8 vCPUs (Intel Xeon).", "ωB97M-V single point (126 atoms): 837 s on 16 vCPUs (AMD EPYC)."]}